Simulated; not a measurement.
{"step": "SiIOC(CH3)(CHC(CH3)(O))* → acac* + SiI*", "abbreviations": {"acac": "acetylacetonate, C5H7O2"}, "face": "CoSi₂(111)", "about": "Part of a network of reactions for the thermal atomic layer deposition of CoSi2 on itself. The slab was cut from the crystal at rev-vdW-DF2's lattice (a = 5.349 Å), and is 10.7 Å thick, with its lowest 50% of atoms held and Si outermost. In rev-vdW-DF2 it had the lowest surface energy of 18 endings of 9 low-index faces that aren't polar, each in its smallest cell, at chemical potentials midway between those of the film's equilibria with its two neighbouring solids. In rev-vdW-DF2's tests of this slab with Cl, CO and an adatom, a finer k-mesh than the energies' moved an energy of adsorption by up to 0.02 eV (1.6%), a wider cell (where the site was the same) by 0.01 eV (1.2%), and more held layers by 0.09 eV (7.5%), where the percentages are of those energies' mean size.", "method": "Plane-wave PAW DFT in our DFT code. rev-vdW-DF2 made the structures and vibrations, from starts that learned potentials proposed, and r²SCAN+rVV10, optB88-vdW and RPBE are single points on those structures. optB88-vdW is close kin to rev-vdW-DF2, so their agreement shows little, and RPBE has no dispersion, so it binds large fragments too weakly. A star marks what is adsorbed. Each fragment is alone in its cell on a clean face, where a film that grows is crowded and rough. Energies are electronic, with no zero-point energy unless they say so. The slab is Co36Si72, with its lowest 54 atoms held, in a cell of 1.12 nm² by 27.5 Å, with a dipole correction. Its k-mesh is 2×2 shifted for structures and 3×3 shifted for energies, which are extrapolated from a Gaussian smearing of 0.2 eV. Each energy had a search for lower electronic states. rev-vdW-DF2's also tested for a magnet, and the other methods have spin only where it found one. Wavenumbers are with the slab held still, so by the reduced mass the stretch of a bond to one of its atoms is too low, by up to about half where that atom is much the lighter. Reactants and products are each at their lowest found, and apart, from runs that aren't among those timed here. Atoms count as bonded within 1.22 times the sum of their covalent radii plus 0.1 Å, and hollows of different stacking aren't told apart.", "search": "The learned potential PET-MAD began 18 scans and 40 guesses with the bonds half made, and refined the lowest, which it also tried at 24 other places. Another learned potential climbed from 32 copies of the lowest tops. DFT tried 2 of the lowest paths, and a lower one may exist. Moves between sites and conformers are taken to be faster than the step. One calculator jumped between all these structures, which is the likely cause of any warning on its trajectory's energy.", "known_errors": ["Against 15 barriers of small molecules on Ru, Rh, Ir and NiAl, derived from measurements (three are those of functionals that match molecular beams, one of them RPBE), the mean absolute error was 0.41 eV (46% of the mean size) in rev-vdW-DF2, 0.50 (55%) in r²SCAN+rVV10, 0.35 (39%) in optB88-vdW and 0.16 (18%) in RPBE. On average rev-vdW-DF2 put the 7 from the gas 0.56 eV (77%) too low, the 5 splittings on the surface 0.29 eV (31%) too low and the 3 recombinations 0.28 eV (22%) too high. In rev-vdW-DF2, 29 differences between them of over 0.2 eV (0.87 on average) were 58% off, and 86% had the right sign. So rev-vdW-DF2 missed our pass mark (0.2 eV and 25%, with differences under 50% off and 85% right in sign). RPBE met it. Trends between faces are barely tested. No measured case had a halogen, a precursor or a large ligand, or was on Mo or a silicide.", "A random 162 steps were searched again on PET-MAD alone, about three times as hard and from another seed. In rev-vdW-DF2 its top was over 0.1 eV lower (about 14% of a typical barrier) in 24, and that much higher in 11. Only 10 of the lower ones were converged saddles that lead to the products, and those were at most 0.5 eV lower.", "As a test of the program alone, VASP made r²SCAN+rVV10 single points on the same structures for 1099 steps of smaller fragments without spin. Its barriers differed from our DFT code's by a mean 0.004 eV (0.6% of their mean size), and by at most 0.03."], "outcome": "The top is a saddle that was converged on DFT's forces, with a negative curvature along its mode. DFT relaxations from its two sides gave the structures before and after it. Those could stop at 0.05 eV/Å, so either may be a shelf and no true minimum.", "top_above_the_reactants_eV": {"rev-vdW-DF2": 1.35, "r²SCAN+rVV10": 1.52, "optB88-vdW": 1.28, "RPBE": 1.12, "range": "0.40 eV, 30% of their mean size (0.24 eV without RPBE)"}, "reaction_energy_eV": {"rev-vdW-DF2": 0.43, "r²SCAN+rVV10": 0.33, "optB88-vdW": 0.45, "RPBE": -0.31, "range": "0.76 eV, 200% of their mean size (0.12 eV without RPBE)", "signs": "differ, but only by RPBE's"}, "rates": {"about": "By transition-state theory, at kT/h over the highest in free energy of the top and the two sides, with no tunnelling, diffusion or count of equivalent paths. Where two fragments meet, a constant is per site, and is to be multiplied by both coverages. The adsorbate's atoms vibrate harmonically on a rigid slab, with imaginary modes and those under 50 cm⁻¹ raised to that, which understates the entropy of what is loosely bound.", "°C": [200, 300, 400], "forward": {"rev-vdW-DF2_zero_point_change_to_the_top_eV": -0.04, "rev-vdW-DF2_prefactor_over_the_top_at_300_°C_per_s": "2.0e+13", "log10_rate_constant_per_s": {"rev-vdW-DF2": [-0.7, 1.8, 3.6], "r²SCAN+rVV10": [-2.5, 0.3, 2.2], "optB88-vdW": [0.1, 2.4, 4.1], "RPBE": [1.7, 3.8, 5.2], "range": [4.2, 3.5, 3.0], "range_without_RPBE": [2.6, 2.1, 1.9]}}, "backward": {"rev-vdW-DF2_zero_point_change_to_the_top_eV": -0.01, "rev-vdW-DF2_prefactor_over_the_top_at_300_°C_per_s": "2.1e+11", "log10_rate_constant_per_s": {"rev-vdW-DF2": [1.7, 3.4, 4.5], "r²SCAN+rVV10": [-1.2, 1.0, 2.5], "optB88-vdW": [2.7, 4.1, 5.2], "RPBE": [-3.7, -1.1, 0.7], "range": [6.4, 5.2, 4.5], "range_without_RPBE": [3.9, 3.1, 2.7]}}}, "in_rev-vdW-DF2": {"apart": {"SiIOC(CH3)(CHC(CH3)(O))*": "O to 1 Si; C to 1 Co; C to 1 Si; Si to 1 Co and 2 Si", "acac*": "O to 1 Si (×2)", "SiI*": "Si to 3 Co and 4 Si"}, "along_the_path": {"before": {"eV_against_the_top_on_the_structures_mesh": -0.62, "parting_O14–Si15_Å": 1.78, "bonded": "O to 1 Si (×2); C to 1 Co; Si to 1 Co and 2 Si"}, "top": {"eV_against_the_top_on_the_structures_mesh": 0.0, "parting_O14–Si15_Å": 2.68, "bonded": "O to 1 Si (×2); C to 1 Co and 1 Si; Si to 1 Co and 2 Si"}, "after": {"eV_against_the_top_on_the_structures_mesh": -0.66, "parting_O14–Si15_Å": 4.3, "bonded": "O to 1 Si (×2); C to 1 Co and 1 Si; Si to 3 Co and 4 Si"}}, "at_the_top": {"bonds_to_the_slab_Å": {"O6–Si(s)": [1.71], "C9–Co(s)": [2.27], "C9–Si(s)": [2.35], "O14–Si(s)": [1.69], "Si15–Co(s)": [2.2], "Si15–Si(s)": [2.37, 2.48]}, "own_bonds_Å": {"C1–C5": 1.49, "C5–O6": 1.37, "C5–C7": 1.35, "C7–C9": 1.49, "C9–C10": 1.52, "C9–O14": 1.47, "Si15–I16": 2.46}, "bader_charge_e": -1.57, "bader_charges_e": {"C1": 0.03, "C5": 0.49, "O6": -1.34, "C7": -0.03, "C9": 0.21, "C10": 0.03, "O14": -1.29, "Si15": 0.58, "I16": -0.38}, "work_function_eV": {"clean": 5.15, "with_it": 4.62}, "d_band_centre_of_the_bonded_atoms_when_clean_eV": -1.26, "largest_move_of_a_slab_atom_Å": 0.28, "wavenumbers_cm-1": "82i 20 32 65 87 98 104 127 144 190 209 212 245 299 327 363 408 435 443 520 552 630 673 757 785 893 931 999 1012 1018 1031 1142 1158 1277 1338 1353 1407 1411 1419 1430 1620 2895 2910 2952 2973 3011 3037 3070", "structure_Å": "C1 0.00 0.00 3.29; H2 0.75 0.46 3.95; H3 -0.38 0.80 2.63; H4 -0.83 -0.38 3.90; C5 0.62 -1.08 2.48; O6 1.70 -0.67 1.74; C7 0.20 -2.36 2.41; H8 -0.69 -2.65 2.97; C9 0.92 -3.48 1.75; C10 2.08 -3.95 2.62; H11 2.52 -4.89 2.26; H12 2.86 -3.18 2.67; H13 1.71 -4.12 3.65; O14 -0.07 -4.57 1.68; Si15 -0.22 -7.23 1.37; I16 -0.66 -7.28 3.79; Si(s) 1.69 -1.06 0.08; Co(s) 1.59 -3.30 -0.41; Si(s) -0.33 -4.47 0.02; Co(s) -0.31 -6.60 -0.74; Si(s) -2.23 -7.77 0.02; Si(s) 1.69 -7.78 0.08"}}, "run_times": ["a search for a fragment's poses with the learned potential PET-MAD (124 atoms): 1,742 s on 16 vCPUs (Intel Xeon).", "a search for a step's saddles with the learned potential PET-MAD (124 atoms): 1,918 s on 16 vCPUs (AMD EPYC).", "rev-vdW-DF2 search for a saddle and its ends in our DFT code, with the learned potential PET-MAD choosing the steps (124 atoms): 2,281 s on 16 vCPUs (Intel Xeon).", "rev-vdW-DF2 relaxation of a slab in our DFT code (108 atoms): 32 s on 16 vCPUs (AMD EPYC).", "rev-vdW-DF2 single point on a slab in our DFT code, with a search for lower electronic states, 3 runs (108 to 124 atoms): 19 to 363 s each on 16 vCPUs (AMD EPYC).", "r²SCAN+rVV10 single point on a slab in our DFT code, with a search for lower electronic states, 2 runs (108 to 124 atoms): 115 to 253 s each on 16 vCPUs (AMD EPYC).", "optB88-vdW single point on a slab in our DFT code, with a search for lower electronic states, 2 runs (108 to 124 atoms): 45 to 229 s each on 16 vCPUs (AMD EPYC, Intel Xeon).", "RPBE single point on a slab in our DFT code, with a search for lower electronic states, 2 runs (108 to 124 atoms): 34 to 52 s each on 16 vCPUs (AMD EPYC).", "searches for saddles and their ends with a learned potential, and not DFT (124 atoms): 24 s on one shared H100.", "rev-vdW-DF2 force constants of an adsorbate by finite differences in our DFT code, 3 runs (124 atoms): 618 to 1,459 s each on 16 vCPUs (Intel Xeon)."]}